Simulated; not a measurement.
{"formula": "PtV2Te6", "space_group": "C2/m", "property": "plasma frequency and Fermi velocity", "method": {"name": "r²SCAN+rVV10", "program": "The DFT code and BoltzTraP2 26.3.1", "known_error": "In our tests on 28 metals, its plasma frequencies missed the measured ones by 13% in the median and were mostly too high, most of all in the magnets Fe and FeSn, at 1.7 and 2.6 times the measured."}, "notes": ["BoltzTraP2 interpolated the bands from 908 irreducible k-points. The sums over the Fermi surface are at 300 K, without spin–orbit coupling. The plasma frequency is Drude's, unscreened. All electrons are taken to have one mean free path λ, which isn't calculated. Correlations that make electrons heavier are left out.", "These are the figures of the magnetic order that is given, and can change much with that order.", "The remaining notes are on the crystal's structure and ground state.", "r²SCAN+rVV10 can give a metal moments that are too large, or that the real one lacks, and can choose the wrong order."], "values": {"plasma_frequency_eV": 2.03, "rms_fermi_velocity_1e5_m_per_s": 2.58, "resistivity_times_mean_free_path_1e-16_ohm_m2": 34.1, "lowest_plasma_frequency_eV": 1.41, "highest_plasma_frequency_eV": 2.65, "resistivity_times_mean_free_path_along_best_axis_1e-16_ohm_m2": 19.9, "resistivity_times_mean_free_path_along_worst_axis_1e-16_ohm_m2": 68.7}, "structure": {"cell": {"a": 13.852, "b": 3.867, "c": 9.032, "beta": 104.07}, "sites": [["Pt", "2a", 0, 0, 0], ["V", "4i", 0.3151, 0, 0.6381], ["Te", "4i", 0.0398, 0, 0.3079], ["Te", "4i", 0.3196, 0, 0.3468], ["Te", "4i", 0.3617, 0, 0.9526]], "relaxed_in": "r²SCAN+rVV10", "starting_structure": "a calculated one from the Alexandria database"}, "ground_state": {"method": "r²SCAN+rVV10", "program": "dft", "energy_above_hull_meV_per_atom": 67, "magnetic_order": "antiferromagnetic"}, "notes_on_the_results": {"notes": ["The plasma frequency is 2.65 eV along b, 1.82 at 4° from the normal to the bc plane and 1.41 at 4° from c, with a root mean square of 2.03. On their own k-mesh, these sums have 0.62 states per eV and atom at the Fermi level.", "The resistivity times λ is 19.9 × 10⁻¹⁶ Ω m² along b, 43.1 at 3° from the normal to the bc plane and 68.7 at 3° from c, with a harmonic mean of 34.1."]}, "run_times": {"this_property": ["r²SCAN+rVV10 single point with band energies, 8 runs (18 atoms, 216 k-points, spin-polarised): from 64 s (bands at 48 k-points) to 3.8 min (bands at 320 k-points) on 16 vCPUs (AMD EPYC), summing to 20 min.", "BoltzTraP2, band interpolation and Boltzmann transport, 4 runs (18 atoms, 22 bands): from 3 s (327 irreducible k-points) to 7 s (908 irreducible k-points) on 4 vCPUs (AMD EPYC), summing to 19 s.", "Together these used 5.5 vCPU-hours."]}}